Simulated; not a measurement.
{"formula": "HgZn2Te3", "space_group": "Cc", "property": "electronic permittivity and Born charges", "method": {"name": "HSE06 perturbation theory, with the ions held, on the structure from r²SCAN+rVV10", "program": "dft", "known_error": "In our tests of HSE06 on 19 crystals without moments, the electronic permittivity was typically 2% from the measured one, and at worst 35% too low."}, "notes": ["Those differ slightly, which adds to the error of any difference between the runs, and can by itself fail a check.", "The structure's stability wasn't tested in HSE06.", "The values leave out spin–orbit coupling.", "The remaining notes are on the crystal's structure and ground state.", "Without spin–orbit coupling, a narrow gap in r²SCAN+rVV10 of a compound of Sb, Te, Hg or Tl can be too wide as well as too narrow.", "With spin–orbit coupling a gap in r²SCAN+rVV10 is usually too narrow, so it needn't be nearer the real one than the gap without."], "caution": "Some of these results are doubtful; see the notes after them.", "structure": {"cell": {"a": 7.609, "b": 13.22, "c": 7.603, "beta": 109.23}, "sites": [["Hg", "4a", 0, 0.0868, 0], ["Zn", "4a", 0.0021, 0.2538, 0.5027], ["Zn", "4a", 0.0018, 0.417, 0.0013], ["Te", "4a", 0.1088, 0.418, 0.3689], ["Te", "4a", 0.1344, 0.2604, 0.871], ["Te", "4a", 0.1372, 0.0925, 0.3911]], "relaxed_in": "r²SCAN+rVV10", "starting_structure": "a calculated one from the Alexandria database"}, "values": {"electronic_permittivity": null, "refractive_index": null, "principal_refractive_indices": null, "birefringence": null, "reflectance_below_the_gap": null, "electronic_polarisability_Å3_per_formula_unit": null, "electronic_permittivity_tensor": null, "born_charges_e": null}, "ground_state": {"method": "r²SCAN+rVV10", "program": "dft", "energy_above_hull_meV_per_atom": 4, "magnetic_order": "none"}, "notes_on_the_results": {"notes": ["The numbers that follow are only as calculated, and are too unsure to count as results. The response to a field didn't converge with the k-points of our usual mesh, and no finer one was run.", "Electronic permittivity ε∞, with the ions held: 7.98 along b, and from 7.89 to 8.11 in the plane of a and c, with a mean of 7.99. Well below the gap and above the vibrations, the mean gives a refractive index of 2.827, and the birefringence is 0.039.", "Born charges in e, as means over directions: Hg +2.63, Zn1 +2.08, Zn2 +2.08, Te1 −2.24, Te2 −2.22, Te3 −2.32.", "Where the gap without exact exchange is narrow or closed, as it is here, HSE06's electronic permittivity can be far off."]}, "run_times": {"this_property": ["HSE06 single point (12 atoms, 3×3×3 k-mesh): 51 s on 16 vCPUs (AMD EPYC).", "HSE06 DFPT permittivity and Born charges with their ground state (12 atoms, 3×3×3 k-mesh): 15 min on 32 vCPUs (AMD EPYC).", "r²SCAN DFPT permittivity and Born charges with their ground state (12 atoms, 3×3×3 k-mesh): 2.4 min on 16 vCPUs (AMD EPYC).", "r²SCAN DFPT permittivity and Born charges with their ground state (12 atoms, 4×4×4 k-mesh, further k-points of its own for the field's response): 2.6 min on 16 vCPUs (AMD EPYC).", "Together these used 9.7 vCPU-hours."]}}